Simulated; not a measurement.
{"formula": "Zr3TeBr7", "space_group": "P3m1", "property": "magnetic ground state among collinear orders", "method": {"name": "r²SCAN+rVV10", "program": "dft", "known_error": "On insulators without a U in our tests, it told rightly whether a magnet has a net moment or is an antiferromagnet in 124 of 135, missed measured ordered moments by 0.4 μB on average, and gave an order to 9 of 22 that really have none. Its competing phases and elements may have used any of our builds. Put on one zero, their energies agreed within 0.13 meV per atom in nine of ten, but about one magnetic run in fifty ended in another state."}, "notes": ["The moments are spins alone, and a site's is that within a sphere whose radius is about 0.4 of its atom's shortest bond.", "The values with spin–orbit coupling rest on a further run, with no atom moved and the spins started along c. All the others leave it out.", "Without a U, the gap in r²SCAN+rVV10 of a compound with moments on an open d shell can be several times too narrow."], "caution": "Some of these results are doubtful; see the notes after them.", "values": {"magnetic_order": "antiferromagnetic", "kind_of_order_is_decided_in_this_method": false, "net_moment_μB_per_formula_unit": 0.0, "site_moments_μB": {"Zr": [0.54, -0.54]}, "with_spin_orbit": {"sizes_of_spin_moments_μB": {"Zr": 0.54}}, "without_it_on_the_same_k_points": {"sizes_of_spin_moments_μB": {"Zr": 0.54}}, "list_of_orders": [{"order": "the ground state's order (spins opposed in 2/3 of the Zr–Zr pairs at 4.22 Å and none at 6.69 Å)", "energy_meV_per_magnetic_atom": -0.3}, {"order": "parallel spins", "energy_meV_per_magnetic_atom": 0}, {"order": "spins opposed in 2/3 of the Zr–Zr pairs at 4.22 Å and all at 6.69 Å", "energy_meV_per_magnetic_atom": 1.1}, {"order": "spins opposed in none of the Zr–Zr pairs at 4.22 Å and all at 6.69 Å", "energy_meV_per_magnetic_atom": 1.3}]}, "structure": {"cell": {"a": 7.579, "c": 6.681}, "sites": [["Zr", "3d", 0.1488, 0.8512, 0], ["Te", "1a", 0, 0, 0.304], ["Br", "1b", "1/3", "2/3", 0.7669], ["Br", "3d", 0.4987, 0.5013, 0.2181], ["Br", "3d", 0.8313, 0.1687, 0.7501]], "relaxed_in": "r²SCAN+rVV10", "starting_structure": "a calculated one from the Alexandria database"}, "ground_state": {"method": "r²SCAN+rVV10", "program": "dft", "energy_above_hull_meV_per_atom": 3}, "notes_on_the_results": {"notes": ["By their coarse meshes of k-points, the list's energies can be several meV off.", "The magnetic order is undecided, since the lowest states are too close to rank with confidence. One of them has a net moment of 3.0 μB per formula unit, and the values are for another. Spins are parallel out to 3.38 Å, and opposed in 2/3 of the Zr–Zr pairs at 4.20 Å. The spins form (100) layers 2.9 to 3.6 Å apart, two up and two down.", "This is the lowest state found from 15 collinear starts. The list's distances and energies, per Zr, are from rougher runs with fewer k-points, on the structure relaxed from parallel spins. With the two compared states relaxed and with the full k-points, this state lies 0.8 meV per Zr below parallel spins. The gap depends on the order: in r²SCAN+rVV10 and on the same k-points, another state, with a net moment of 3.0 μB per formula unit, has a gap that is 0.06 eV narrower. In the rougher runs, an opposed order at +1.2 meV per Zr has a gap in r²SCAN+rVV10 that is 0.11 eV wider than parallel spins'. The list leaves out the state without moments, which lies at +156.", "In its magnetic order, a distortion shifts atoms by up to 0.01 Å, which is averaged out in the structure that is given."]}}